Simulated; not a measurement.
{"formula": "InAl2N3", "space_group": "Cmc2_1", "property": "orbital make-up of the electronic states", "method": {"name": "r²SCAN, with Löwdin's projections of the states", "program": "our DFT code", "known_error": "In our tests on 61 crystals, our DFT code and VASP agreed within 0.05 eV on a centre and 1 point on a share nine times in ten, but another choice of orbitals often changes a share by 10 to 60% of itself, and typically moves a centre by 0.1 eV, or by 0.3 for an early metal's d and 0.7 for a metal's p."}, "notes": ["Our DFT code projects the states on free atoms' orbitals, made orthogonal by Löwdin's method, and our own script averages over energy, so counts and shares are approximate.", "A shell's centre is the mean energy of the middle 80% of its filled states, over all its element's atoms, and its marks are the means around their 10% and 90% points. Its count includes its share of the bonds, so a formally empty shell has one too.", "What a shell has below the lowest energy that is counted, as in the 2s bands of N, O and F, is left out, so its count can be short.", "Energies are from the valence-band top, and states are counted down to −12 eV, or −17 for In 5s. A shell may have gaps between its marks, so its centre is a mean and needn't be a level. Weight in a distant band can pull a mark far out, and the centre too.", "The shares of the highest filled and the lowest empty state are means over any states that are degenerate with them. Those within 0.3 eV can differ, since a flatter band nearby can outweigh that state.", "These states are calculated without spin–orbit coupling, which would split In 5p.", "The remaining notes are on the crystal's structure and ground state.", "The gap in r²SCAN is typically 20 to 30% too narrow, by our tests."], "caution": "Some of these results are doubtful; see the notes after them.", "structure": {"cell": {"a": 9.76, "b": 5.612, "c": 5.199}, "sites": [["In", "4a", 0, 0.178, 0], ["Al", "8b", 0.1717, 0.3368, 0.4945], ["N", "4a", 0, 0.2014, 0.5799], ["N", "8b", 0.185, 0.3514, 0.13]], "relaxed_in": "r²SCAN", "starting_structure": "a calculated one from the Materials Project"}, "values": {"filled_shells": {"In 5s": {"electrons_per_atom": 0.7, "centre_eV": -5.13, "lower_mark_eV": -13.4, "upper_mark_eV": -2.2}, "In 5p": {"electrons_per_atom": 0.9, "centre_eV": -2.45, "lower_mark_eV": -5.3, "upper_mark_eV": -0.5}, "Al 3p": {"electrons_per_atom": 0.8, "centre_eV": -2.96, "lower_mark_eV": -5.4, "upper_mark_eV": -1.0}, "N 2p": {"electrons_per_atom": 4.5, "centre_eV": -2.12, "lower_mark_eV": -4.8, "upper_mark_eV": -0.4}}, "shares_within_0.3_eV_of_the_valence_band_top_percent": {"N 2p": 91, "In 5p": 4, "Al 3p": 2, "the rest": 4}, "shares_within_0.3_eV_of_the_conduction_band_bottom_percent": {"In 5s": 26, "N 2p": 19, "In 5p": 2, "Al 3p": 2, "the rest": 51}, "shares_of_the_highest_filled_state_percent": {"N 2p": 95, "In 5p": 1, "the rest": 3}, "shares_of_the_lowest_empty_state_percent": {"In 5s": 28, "N 2p": 14, "the rest": 57}}, "ground_state": {"method": "r²SCAN", "program": "our DFT code", "energy_above_hull_meV_per_atom": 8, "magnetic_order": "none"}, "notes_on_the_results": {"notes": ["The rest of the states lies in shells that aren't named, such as most elements' outer s, or in no orbital, as between the atoms. At the conduction-band bottom it is so large that the named shells are a poor description."]}, "run_times": {"this_property": ["Our DFT code, r²SCAN single point with density of states (12 atoms, 5×5×5 k-mesh, 1,584-point k-mesh for the density of states): 16 s on 16 vCPUs (AMD EPYC)."]}}